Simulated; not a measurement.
{"formula": "Ba4BiSbO", "space_group": "I4mm", "property": "phonon spectrum", "method": {"name": "harmonic phonons by finite displacements in r²SCAN+rVV10", "program": "The DFT code for the forces and phonopy 4.13 for the interpolation, with our own scripts for the force constants and sums", "known_error": "In our tests of r²SCAN on insulators without moments, the highest optical frequency at Γ, without any longitudinal shift, was typically 1.3% from the measured one (91 crystals) and the entropy at 298 K 1.2% (62), with nine in ten within about 6 and 4%, but one soft polar mode was 30% too low."}, "notes": ["The force constants are from frozen waves at 4 distinct wavevectors, on a superlattice that is at least 10 Å across.", "The LO–TO splitting is from Born charges and ε∞ found by perturbation theory with r²SCAN.", "The optical frequencies at Γ are without the shift of the longitudinal modes.", "The sums over the modes are given whether or not the crystal survives to each temperature, and leave out anharmonicity and thermal expansion.", "An instability between the calculated wavevectors could be missed, as could a weak one to a uniform strain.", "The Debye temperature is that of a Debye spectrum with the same mean frequency, and can lie far from the usual one, which rests on the sound waves.", "The dispersion's lines are in the reciprocal axes of the conventional cell, and run from Γ up to the wave that doubles the primitive cell. A point with * is interpolated, which is least sure for the lowest branches, and can make a real mode imaginary. At ζ = 0 the longitudinal modes have their shift for that direction.", "Wavevectors q are in the reciprocal axes of the conventional cell.", "The vibrations are calculated without spin–orbit coupling, which can shift them with such heavy atoms.", "The remaining notes are on the crystal's structure and ground state.", "The ground state's two gaps alone don't show whether spin–orbit coupling has inverted the bands.", "Without spin–orbit coupling, the gap in r²SCAN+rVV10 of a compound of Pb, Bi or Po can be far wider than the real one, as it is in PbTe and Bi₂Te₃.", "With spin–orbit coupling a gap in r²SCAN+rVV10 is usually too narrow, unless the bands are inverted, so it needn't be nearer the real one than the gap without."], "values": {"has_imaginary_modes": false, "highest_frequency_cm-1": 341, "optical_frequencies_at_gamma_cm-1": [48, 48, 56, 56, 61, 70, 70, 74, 81, 82, 82, 108, 108, 111, 114, 209, 209, 229], "highest_longitudinal_frequency_at_gamma_cm-1": 257, "frequencies_at_zone_boundary_cm-1": {"q = (0, 0, 1)": [23, 23, 38, 38, 49, 59, 61, 64, 64, 65, 65, 81, 81, 86, 109, 109, 115, 128, 209, 209, 252], "q = (1/2, 1/2, 0)": [42, 46, 48, 55, 55, 56, 57, 63, 64, 74, 78, 82, 85, 92, 94, 106, 122, 160, 206, 337, 338], "q = (1/2, 0, 1/2)": [46, 48, 50, 52, 56, 58, 64, 70, 71, 74, 85, 90, 93, 94, 101, 106, 112, 133, 209, 223, 341]}, "dispersion_cm-1": {"(ζ, 0, 0)": {"ζ = 0": [0, 0, 0, 48, 48, 56, 57, 61, 70, 74, 75, 81, 82, 95, 108, 111, 114, 117, 209, 229, 251], "ζ = 1/4*": [29, 31, 47, 53, 53, 57, 58, 63, 71, 72, 80, 82, 84, 104, 105, 109, 114, 123, 216, 219, 300], "ζ = 1/2*": [47, 48, 50, 53, 56, 58, 66, 67, 71, 75, 85, 89, 93, 94, 101, 106, 112, 133, 209, 223, 341], "ζ = 3/4*": [37, 38, 42, 46, 58, 61, 61, 66, 68, 69, 70, 82, 88, 99, 104, 109, 115, 124, 216, 225, 290], "ζ = 1": [23, 23, 38, 38, 49, 59, 61, 64, 64, 65, 65, 81, 81, 86, 109, 109, 115, 128, 209, 209, 252]}, "(ζ, ζ, 0)": {"ζ = 0": [0, 0, 0, 48, 48, 56, 57, 61, 70, 74, 75, 81, 82, 95, 108, 111, 114, 117, 209, 229, 251], "ζ = 1/8*": [20, 21, 37, 51, 52, 56, 58, 60, 73, 73, 74, 81, 85, 100, 105, 110, 113, 122, 224, 230, 267], "ζ = 1/4*": [36, 37, 54, 54, 54, 59, 60, 62, 70, 77, 78, 83, 88, 93, 102, 107, 115, 137, 213, 278, 300], "ζ = 3/8*": [43, 45, 49, 55, 56, 58, 61, 62, 71, 71, 81, 81, 84, 93, 96, 106, 120, 154, 207, 321, 328], "ζ = 1/2": [42, 46, 48, 55, 55, 56, 57, 63, 64, 74, 78, 82, 85, 92, 94, 106, 122, 160, 206, 337, 338]}, "(0, 0, ζ)": {"ζ = 0": [0, 0, 0, 48, 48, 56, 56, 61, 70, 70, 76, 82, 82, 87, 108, 108, 111, 133, 209, 209, 257], "ζ = 1/4*": [8, 8, 14, 46, 46, 57, 57, 61, 70, 70, 76, 82, 82, 85, 108, 108, 112, 132, 209, 209, 256], "ζ = 1/2*": [15, 15, 28, 43, 43, 59, 59, 61, 69, 69, 73, 81, 81, 84, 108, 108, 114, 130, 209, 209, 255], "ζ = 3/4*": [21, 21, 40, 40, 41, 61, 62, 62, 66, 67, 67, 81, 81, 85, 109, 109, 115, 129, 209, 209, 253], "ζ = 1": [23, 23, 38, 38, 49, 59, 61, 64, 64, 65, 65, 81, 81, 86, 109, 109, 115, 128, 209, 209, 252]}}, "density_of_states": {"bin_width_cm-1": 20, "percent_of_modes": [0, 4, 25, 22, 18, 12, 3, 2, 0, 0, 4, 2, 1, 1, 1, 1, 3, 0]}, "mean_frequency_cm-1": 102, "mean_frequency_by_element_cm-1": {"Ba": 78, "Bi": 60, "Sb": 88, "O": 255}, "debye_temperature_of_the_mean_frequency_K": 196, "widest_gap_cm-1": 46, "branch_groups": [{"branches": 18, "range_cm-1": [0, 160], "kinetic_energy_percent": {"Ba": 66, "Bi": 17, "Sb": 17}}, {"branches": 3, "range_cm-1": [206, 341], "kinetic_energy_percent": {"O": 96}}], "zero_point_energy_meV_per_atom": 19.0, "vibrational_free_energy_meV_per_atom": {"50 K": 17, "100 K": 8, "200 K": -24, "298 K": -67, "600 K": -246, "1000 K": -542}, "vibrational_entropy_J_per_K_mol_atoms": {"50 K": 10.2, "100 K": 22.6, "200 K": 37.9, "298 K": 47.5, "600 K": 64.7, "1000 K": 77.3}, "isochoric_heat_capacity_J_per_K_mol_atoms": {"50 K": 14.7, "100 K": 20.5, "200 K": 23.5, "298 K": 24.2, "600 K": 24.8, "1000 K": 24.9}, "isochoric_specific_heat_at_298_K_J_per_g_K": 0.189, "mean_on_site_force_constant_N_per_m": {"Ba": 58, "Bi": 49, "Sb": 59, "O": 65}, "rms_displacement_along_one_axis_at_298_K_Å": {"Ba": 0.119, "Bi": 0.113, "Sb": 0.107, "O": 0.117}, "rms_displacement_along_one_axis_at_0_K_Å": {"Ba": 0.043, "Bi": 0.038, "Sb": 0.042, "O": 0.068}, "rms_displacement_by_axis_at_298_K_Å": {"Ba": {"c": 0.121, "perpendicular to c": 0.119}, "Bi": {"c": 0.104, "perpendicular to c": 0.117}, "Sb": {"c": 0.102, "perpendicular to c": 0.109}, "O": {"c": 0.142, "perpendicular to c": 0.103}}}, "structure": {"cell": {"a": 5.237, "c": 18.701}, "sites": [["Ba", "2a", 0, 0, 0], ["Ba", "2a", 0, 0, 0.3462], ["Ba", "4b", 0, 0.5, 0.1625], ["Bi", "2a", 0, 0, 0.8028], ["Sb", "2a", 0, 0, 0.5291], ["O", "2a", 0, 0, 0.1426]], "relaxed_in": "r²SCAN+rVV10", "starting_structure": "a calculated one, made by putting other elements into a structure from the Materials Project or the Crystallography Open Database and relaxing it with the learned potential PET-OMat"}, "ground_state": {"method": "r²SCAN+rVV10", "program": "dft", "energy_above_hull_meV_per_atom": 0, "magnetic_order": "none"}, "notes_on_the_results": {"notes": ["The zone's boundary is listed only where a wave doubles the cell. The softest mode there has 56% of its kinetic energy on Ba, 27% on Bi and 15% on Sb, and moves the atoms mostly perpendicular to c."]}, "run_times": {"this_property": ["r²SCAN+rVV10 single point (7 atoms, 256 k-points): 20 s on 4 vCPUs (AMD EPYC).", "r²SCAN+rVV10 single point, 39 runs: from 16 s (7 atoms, 256 k-points) to 39 s (14 atoms, 128 k-points) on 16 vCPUs (AMD EPYC), summing to 18 min.", "r²SCAN DFPT permittivity and Born charges with their ground state (7 atoms, 100 k-points, 600-point k-mesh for the density and further k-points of its own for the field's response): 1.8 min on 4 vCPUs (Intel Xeon 6975P-C).", "phonopy, phonon spectrum and thermal properties from given force constants (7 atoms): 2 s on 4 vCPUs (AMD EPYC).", "phonopy, phonon density of states from given force constants (7 atoms): 2 s on 4 vCPUs (AMD EPYC).", "phonopy, phonon dispersion from given force constants (7 atoms): 2 s on 4 vCPUs (AMD EPYC).", "Together these used 5.0 vCPU-hours."]}}